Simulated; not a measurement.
{"formula": "LaSmNI2Br", "space_group": "C2/m", "property": "band gap", "method": {"name": "HSE06, without phonons or spin–orbit coupling, but for the values that name the coupling", "program": "our DFT code", "known_error": "In our tests on six semiconductors with 4f electrons in the core, HSE06's gap was narrower than the measured one, mostly an edge of absorption, by 0.35 eV on average and by up to 0.6."}, "notes": ["Real 4f levels can lie within the gap, and absorb light below it.", "Coordinates of k are in the reciprocal axes of the conventional cell.", "The remaining notes are on the crystal's structure and ground state.", "Sm is calculated as trivalent, with its 4f electrons held in the core, so their moment and levels are left out. Its PAW file is pslibrary's, regenerated with an added f projector that was set by agreement with VASP.", "Sm's empty 4f level may really lie below the conduction band, and narrow the gap.", "The ground state's values with spin–orbit coupling are our DFT code's without it, plus the changes that VASP finds in r²SCAN, since our DFT code can't add it with our PAW files that hold 4f electrons in the core."], "caution": "The crystal's structure or ground state is in some doubt; see the notes after the results.", "values": {"band_gap_eV": 2.44, "gap_type": "indirect", "valence_top_at": "zone-boundary point k = (0, 0, 0.5)", "conduction_bottom_at": "zone-boundary point k = (1, 0, 0)", "least_direct_gap_eV": 2.6, "least_direct_gap_at": "zone-boundary point k = (1, 0, 0)", "band_gap_with_spin_orbit_eV": 2.28, "least_direct_gap_with_spin_orbit_eV": 2.42}, "structure": {"cell": {"a": 17.685, "b": 4.114, "c": 11.612, "beta": 119.28}, "sites": [["La", "4i", 0.1289, 0, 0.2779], ["Sm", "4i", 0.4193, 0, 0.0425], ["N", "4i", 0.4318, 0, 0.8527], ["I", "4i", 0.0604, 0, 0.7367], ["I", "4i", 0.3432, 0, 0.4764], ["Br", "4i", 0.2141, 0, 0.1037]], "relaxed_in": "r²SCAN+rVV10", "starting_structure": "a calculated one from the Open Quantum Materials Database"}, "ground_state": {"method": "r²SCAN+rVV10", "program": "our DFT code", "energy_above_hull_meV_per_atom": 17, "band_gap_eV": 1.87, "band_gap_with_spin_orbit_eV": 1.71, "magnetic_order_without_4f_moments": "none"}, "notes_on_the_results": {"notes": ["The gap with spin–orbit coupling is HSE06's, less the 0.16 eV that the coupling takes from the gap in VASP's r²SCAN on this structure. That is only an estimate, and may be too wide, since VASP's band edges weren't searched for. The least direct gap with it is estimated in the same way. The coupling can't be added in our DFT code, since our PAW files with 4f electrons in the core are only scalar-relativistic.", "The remaining notes are on the crystal's structure and ground state.", "The ground state's band edges weren't searched for again with spin–orbit coupling, so its gap with that may be too wide."]}, "run_times": {"this_property": ["Our DFT code, HSE06 single point with band energies (12 atoms, 36 k-points, bands at 3 k-points): 5.8 min on 16 vCPUs (Intel Xeon)."]}}